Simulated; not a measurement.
{"formula": "Y3VCo8", "space_group": "R3m", "property": "magnetic ground state among collinear orders", "method": {"name": "r²SCAN", "program": "dft", "known_error": "On metals of V to Ni other than oxides and halides in our tests, it told rightly whether a magnet has a net moment or is an antiferromagnet in 82 of 96, made strong magnets' net moments 14% too large on average, and gave moments to 13 of 22 that have no magnetic order. Its competing phases and elements may have used any of our builds. Put on one zero, their energies agreed within 0.13 meV per atom in nine of ten, but about one magnetic run in fifty ended in another state."}, "notes": ["The moments are spins alone, and a site's is that within a sphere whose radius is about 0.4 of its atom's shortest bond.", "A label such as Y1 counts that element's sites, in the structure's order.", "Moments that are too large can reverse the polarisation's sign, as they do in iron.", "r²SCAN puts the magnetic metals Cr, Fe and Co too low in energy beside many of their compounds, so one that has been made can seem unstable, most of all where that element is among its competing phases.", "In our tests r²SCAN made most magnetic metals' net moments too large, a few by over half. A weak moment can be several times too large, and even a large one may not be real."], "caution": "Some of these results are doubtful; see the notes after them.", "values": {"magnetic_order": "ferrimagnetic", "kind_of_order_is_decided_in_this_method": true, "net_moment_μB_per_formula_unit": 8.88, "magnetisation_T": 0.58, "site_moments_μB": {"Y1": -0.26, "Y2": -0.22, "Y3": -0.26, "V": -1.28, "Co1": 1.87, "Co2": 1.88, "Co3": 1.61, "Co4": 1.48}, "spin_polarisation_at_fermi_level_percent": -27, "list_of_orders": [{"order": "the ground state's order (spins opposed in none of the Co2–Co3 pairs at 2.36 Å, all of the Co4–V pairs at 2.39 Å, none of the Co4–Co4 pairs at 2.44 Å, none of the Co2–Co4 pairs at 2.48 Å and none of the Co1–Co4 pairs at 2.52 Å)", "energy_meV_per_magnetic_atom": 0}, {"order": "spins opposed in none of the Co2–Co3 pairs at 2.36 Å, all of the Co4–V pairs at 2.39 Å, none of the Co4–Co4 pairs at 2.44 Å, all of the Co2–Co4 pairs at 2.48 Å and none of the Co1–Co4 pairs at 2.52 Å", "energy_meV_per_magnetic_atom": 13.6}, {"order": "spins opposed in none of the Co2–Co3 pairs at 2.36 Å, all of the Co4–V pairs at 2.39 Å, none of the Co4–Co4 pairs at 2.44 Å, all of the Co2–Co4 pairs at 2.48 Å and all of the Co1–Co4 pairs at 2.52 Å (0.7 μB on V)", "energy_meV_per_magnetic_atom": 53}, {"order": "spins opposed in all of the Co2–Co3 pairs at 2.36 Å, all of the Co4–V pairs at 2.39 Å, none of the Co4–Co4 pairs at 2.44 Å, none of the Co2–Co4 pairs at 2.48 Å and none of the Co1–Co4 pairs at 2.52 Å (0.7 μB on V)", "energy_meV_per_magnetic_atom": 53}]}, "structure": {"cell": {"a": 5.123, "c": 23.7}, "sites": [["Y", "3a", 0, 0, 0], ["Y", "3a", 0, 0, 0.1416], ["Y", "3a", 0, 0, 0.2838], ["V", "3a", 0, 0, 0.469], ["Co", "3a", 0, 0, 0.6376], ["Co", "3a", 0, 0, 0.8119], ["Co", "9b", 0.1652, 0.8348, 0.5557], ["Co", "9b", 0.1747, 0.8253, 0.3924]], "relaxed_in": "r²SCAN", "starting_structure": "a calculated one from the Materials Project"}, "ground_state": {"method": "r²SCAN", "program": "dft", "energy_above_hull_meV_per_atom": 85}, "notes_on_the_results": {"notes": ["By their coarse meshes of k-points, the list's energies can be several meV off.", "The polarisation is averaged over about 0.1 eV, and is negative since it favours the minority spin.", "Spins are parallel out to 2.36 Å, and opposed in all of the Co4–V pairs at 2.39 Å and in none of the Co1–Co3 pairs at 2.43 Å.", "This is the lowest state found from 79 collinear starts. The list's distances and energies, per V or Co atom, are from rougher runs with fewer k-points, on the structure relaxed from parallel spins. Some spins of a parallel start turned over by themselves, so there is no relaxed parallel state to compare with. The list leaves out further states, from +54 up."]}}